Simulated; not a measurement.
{"formula": "CsHgF3", "space_group": "Pm-3m", "property": "large polarons", "method": {"name": "r²SCAN, by Fröhlich's model and Feynman's solution of it, from the band masses, the Born charges and the vibrations at Γ", "program": "dft", "known_error": "In our tests on six simple semiconductors and halides, the electrons' coupling lay within 20% of the value that follows from measurements in five (listed by Devreese, arXiv:cond-mat/0004497) and was half of it in CuCl (whose measured phonon we took from memory), and holes, edges of d or f bands and compounds of Pb, Bi or Po weren't tested."}, "notes": ["Spin–orbit coupling is left out. Where an edge is made of the levels of Hg, other than s levels, it can change that carrier's mass severalfold, and the other values change with the mass.", "Masses are in electron masses, at the polar phonons' energy from each band edge, and α is the Fröhlich coupling. The model leaves out short-range forces, which can trap a carrier whatever its α.", "The remaining notes are on the crystal's structure and ground state.", "The gap of a halide in r²SCAN is typically 25 to 35% too narrow, by our tests.", "With spin–orbit coupling a gap in r²SCAN is usually too narrow, so it needn't be nearer the real one than the gap without."], "caution": "Some of these results are doubtful; see the notes after them.", "structure": {"cell": {"a": 4.586}, "sites": [["Cs", "1a", 0, 0, 0], ["Hg", "1b", 0.5, 0.5, 0.5], ["F", "3c", 0, 0.5, 0.5]], "relaxed_in": "r²SCAN", "starting_structure": "a measured one from the Crystallography Open Database"}, "values": {"electron_frohlich_coupling": 3.25, "electron_polaron_binding_meV": 104, "electron_polaron_mass_m_e": 0.71, "hole_frohlich_coupling": null, "hole_polaron_binding_meV": null, "hole_polaron_mass_m_e": null, "mean_longitudinal_polar_phonon_meV": 31}, "ground_state": {"method": "r²SCAN", "program": "dft", "energy_above_hull_meV_per_atom": 0, "magnetic_order": "none"}, "notes_on_the_results": {"notes": ["ε∞ is 2.95 and ε₀ is 11.8, and 1/ε∞ − 1/ε₀, as a mean over directions, is 0.254. The longitudinal polar modes that screen most lie between 22 and 51 meV.", "Electrons, at Γ: the conductivity mass is 0.35, and α uses ⟨√m⟩² = 0.35. Summed over the polar modes, α is 3.25, and with a mean phonon of 31 meV the length √(ħ/2mω) is 18.8 Å. The polaron is bound by 104 meV, and its mass is 0.71.", "Holes, at R: the conductivity mass is 0.87, and α uses ⟨√m⟩² = 1.4, over 2 bands. Summed over the polar modes, α is 6.57, and with a mean phonon of 31 meV the length √(ħ/2mω) is 9.3 Å. The polaron is bound by 229 meV, and its mass is 20. With the band's anisotropy, the coupling is taken to add to the polaron's mass as α = 7.57 would in a round band. The bands' mixing, which is left out, would make the polaron heavier. By direction and band, the masses run from about 0.42 to 19 or more, so one mass stands for them only roughly. The polaron's binding and mass are unsure, since so strongly coupled a carrier may well trap itself and hop, which a large polaron's model doesn't describe. None of these numbers for the holes counts as a value, since in r²SCAN another valley at M, or a flat stretch of the band, lies within 0.05 eV of their edge, and the model leaves that out.", "With so narrow a calculated gap, ε∞ and a light band's mass can be far off, and the polarons' values with them."]}, "run_times": {"this_property": ["r²SCAN DFPT Γ-point phonons, permittivity and Born charges with their ground state (5 atoms, 5×5×5 k-mesh, further k-points of its own for the field's response): 33 s on 4 vCPUs (Intel Xeon).", "r²SCAN single point with band energies, 3 runs (5 atoms, 5×5×5 k-mesh): from 7 s (bands at 49 k-points) to 7 s (bands at 18 k-points) on 4 vCPUs (Intel Xeon), summing to 21 s.", "Together these used 3.6 vCPU-minutes."]}}